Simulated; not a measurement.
{"material": "amorphous SiO₂/largely crystalline HfO₂ with an oxide layer of 50% Al and 50% Mg", "family": "dipole layers between amorphous silica and largely crystalline hafnia", "design": {"dopant": "Al", "codopant": "Mg", "share": 50}, "added_cations_1e14_per_cm2": {"Al": 3.63, "Mg": 3.63}, "method": "Learned potentials made this structure. NEP89 quenched the two films, and PET-MAD relaxed them, and then, with every mass set to 25 u, melted the middle of the stack at 5000 K, held it at 3200 K for 4.5 ps, cooled it to 1400 K in 9 ps and then to 100 K, and relaxed it. r²SCAN at 500 eV (PAW, Γ point, dipole correction) then relaxed it for up to 12 steps, towards 0.12 eV/Å. Atoms tagged 0 stayed where the potentials put them, and those tagged 2 moved as one body. The undoped stacks' and crystalline oxides' values were calculated beforehand in the DFT code, with the same PAW files. A threshold shift is the vacuum step of a blank, which is the same stack with a layer of HfO₂, less this stack's.", "check_against_measurements": "This method missed its check: for six elements, differences between mean shifts were 0.32 V off, where 0.25 was allowed and predicting no change gives 0.44. That supports a large change's direction, and not its size. The other quantities are unchecked. Measured with Al alone, in other stacks: +40 mV for each 10¹⁴/cm² (Suarez-Segovia et al., IEEE Electron Device Letters), and +0.12 V for 0.56 nm of its oxide (Zheng et al., IEEE Transactions on Electron Devices, 2022).", "limits": "There is no silicon channel, gate metal or fixed charge, and the layer was put at the interface by hand. The potentials have no explicit long-range electrostatics. PET-MAD's energies favour large dipoles more than r²SCAN's do, so it probably exaggerates differences between layers. The slab's free faces can set its gap. The melt's height is fixed by an assumed volume for each oxide, which the added thickness mostly repeats.", "note": "This is one small glass. Its step scatters from glass to glass by 0.6 to 1.2 V, depending on the layer, so only the mean of many is a prediction. A state's shares are as the DFT code divides it among the atoms, and another division would give other shares.", "zero_of_the_shifts": "The blank only adds HfO₂ to HfO₂, which should shift nothing, yet its vacuum step lies 0.26 ± 0.05 V from that of the stack with no layer, for an unknown cause. So the zero of these shifts is unsure by about that much, and those from the blank were mostly more negative than the measured ones.", "threshold_shift_of_all_cells_V": {"mean": -0.264, "standard_error": 0.083, "cells": 128, "mean_from_the_stack_with_no_layer": 0.0}, "r2SCAN": {"vacuum_step_hafnia_less_silica_eV": -1.872, "slab_gap_eV": 3.564, "highest_filled_state_shares": {"Si": 0.04, "O": 0.94, "Hf": 0.0, "Al": 0.0, "Mg": 0.01}, "lowest_empty_state_shares": {"Si": 0.0, "O": 0.39, "Hf": 0.61, "Al": 0.0, "Mg": 0.0}, "threshold_shift_V": 0.5, "largest_force_left_eV_per_angstrom": 0.048, "dopants": {"Al": {"effective_coordination_number": 4.51, "oxygen_bond_angstrom": 1.841, "share_of_its_oxygens_on_Si": 0.56, "share_of_its_oxygens_on_Hf": 0.56}, "Mg": {"effective_coordination_number": 4.65, "oxygen_bond_angstrom": 2.057, "share_of_its_oxygens_on_Si": 0.44, "share_of_its_oxygens_on_Hf": 0.67}}, "Si_O_Si_bridges": 41, "oxygens_on_one_Si": 15, "O_O_bonds": 0}, "structure_from_the_learned_potentials": {"cell_angstrom": [10.5, 10.5, 28.0], "elements": "Si Si Si O Si O Si O O O O Si Si Si Si O O Si O Si Si O O Si O Si O O Si O O Si O Si O Si Si O Si Si Si O O O O O O O O Si O O O O Si O O O O O O O O O O O O O O O O O O Hf Hf O O O O O O O O O Hf O O O O O O O O Hf O O O Hf O Hf O O Hf O Hf Hf Hf O O O Hf O O Hf Hf O O Hf O O Hf Hf O O O Hf Hf O O Hf Hf O Hf O O O O Hf Hf O O Hf O O O O Al Mg O O Al Mg O O Al Mg O O Mg O O Al", "tags": "101111000111011101011101101001101000010001110000010101001001000001010111211112112111222122212111221211221122222222112222112121111211212112121221111111111111111111", "positions_angstrom": [[0.236, 7.578, 14.284], [4.583, 10.281, 6.126], [4.556, 6.19, 10.548], [0.735, 0.406, 11.194], [8.075, 0.57, 13.17], [8.252, 3.865, 10.091], [7.96, 3.932, 8.512], [3.571, 0.845, 5.369], [2.392, 4.998, 7.631], [1.202, 2.97, 13.093], [5.724, 6.893, 9.663], [8.288, 6.241, 13.389], [2.43, 1.911, 5.885], [2.321, 10.424, 11.105], [4.365, 3.151, 10.457], [3.014, 0.752, 9.875], [4.439, 0.126, 7.729], [1.545, 3.902, 11.769], [9.932, 1.533, 7.385], [9.189, 4.85, 10.954], [9.797, 10.278, 10.8], [4.275, 6.81, 12.039], [4.771, 2.489, 8.907], [9.822, 10.494, 15.476], [4.991, 4.635, 10.553], [3.667, 1.329, 8.531], [3.118, 6.336, 9.785], [2.744, 3.464, 5.457], [8.448, 7.494, 6.683], [9.551, 7.275, 13.203], [10.324, 10.16, 17.098], [3.612, 7.319, 6.414], [1.515, 8.259, 13.6], [7.721, 10.218, 5.945], [0.664, 5.128, 5.765], [2.115, 6.365, 8.462], [6.062, 6.389, 8.152], [1.906, 5.273, 12.65], [2.249, 4.91, 6.006], [8.604, 1.15, 8.238], [9.87, 1.815, 5.781], [3.084, 0.443, 12.504], [10.007, 8.773, 10.251], [8.998, 6.331, 10.274], [9.361, 3.34, 5.444], [0.924, 1.578, 5.316], [7.606, 2.42, 8.054], [9.434, 7.773, 7.961], [8.337, 8.736, 5.643], [9.888, 7.397, 9.446], [4.711, 6.505, 7.292], [2.733, 3.391, 10.786], [7.852, 10.403, 7.558], [8.232, 10.324, 14.712], [9.651, 4.77, 6.187], [9.295, 4.494, 7.76], [0.753, 6.571, 9.255], [6.132, 10.405, 5.6], [3.072, 6.178, 5.357], [6.853, 6.891, 13.091], [4.128, 8.732, 5.827], [7.008, 7.414, 7.377], [8.808, 6.131, 5.853], [6.715, 4.896, 8.142], [2.352, 7.602, 7.423], [8.781, 1.988, 13.237], [8.712, 0.802, 5.202], [10.006, 8.612, 15.406], [2.51, 1.845, 7.513], [9.05, 0.746, 9.726], [8.762, 10.145, 12.048], [0.199, 4.242, 10.922], [8.746, 1.661, 22.725], [9.653, 5.076, 16.43], [6.493, 10.479, 18.763], [2.674, 5.281, 18.182], [2.466, 8.76, 18.22], [8.715, 3.412, 20.771], [8.348, 5.739, 14.958], [5.009, 3.426, 17.067], [1.061, 8.647, 22.798], [0.266, 6.68, 17.318], [6.181, 5.085, 19.252], [3.514, 7.221, 15.713], [4.87, 5.149, 21.255], [8.749, 8.653, 22.734], [8.713, 10.4, 20.779], [4.433, 9.249, 14.11], [5.99, 3.402, 20.958], [3.5, 1.654, 22.737], [8.718, 6.911, 20.769], [5.386, 1.654, 19.187], [0.745, 6.906, 20.969], [1.445, 3.521, 18.874], [2.633, 1.993, 18.09], [0.252, 3.579, 17.339], [3.501, 8.644, 22.725], [7.459, 6.902, 22.351], [4.599, 1.406, 14.677], [10.126, 5.157, 21.256], [0.364, 5.207, 19.344], [5.346, 8.643, 19.178], [7.454, 3.407, 22.351], [3.466, 6.883, 20.777], [6.698, 7.027, 18.887], [1.628, 0.12, 18.0], [10.126, 8.652, 21.268], [3.46, 10.406, 20.78], [3.461, 3.394, 20.771], [3.499, 5.14, 22.731], [10.126, 1.655, 21.263], [1.059, 1.655, 22.793], [1.056, 5.155, 22.789], [7.457, 10.404, 22.359], [1.506, 6.889, 18.881], [4.99, 2.274, 11.628], [0.738, 3.405, 20.972], [2.21, 10.4, 22.368], [6.31, 8.65, 22.783], [0.739, 10.402, 20.985], [6.486, 3.264, 18.468], [3.943, 5.481, 16.449], [6.305, 5.153, 22.78], [9.495, 1.594, 15.947], [8.746, 5.161, 22.722], [5.042, 7.242, 13.934], [3.575, 2.214, 16.206], [5.447, 10.276, 17.012], [7.79, 1.474, 18.268], [2.209, 6.897, 22.362], [9.483, 8.249, 17.517], [7.78, 8.888, 18.399], [4.869, 1.654, 21.261], [0.668, 6.143, 14.955], [6.307, 1.66, 22.784], [0.117, 1.727, 18.986], [8.182, 6.562, 17.458], [4.877, 8.648, 21.258], [5.974, 10.049, 15.07], [5.985, 10.404, 20.974], [0.032, 8.465, 19.169], [2.21, 3.401, 22.36], [5.991, 6.899, 20.96], [2.732, 3.941, 15.45], [0.414, 0.471, 14.349], [2.477, 0.366, 16.204], [4.699, 1.147, 12.877], [4.265, 8.462, 17.323], [8.227, 3.79, 17.395], [2.424, 8.869, 10.943], [10.257, 2.249, 14.155], [2.35, 10.001, 14.19], [5.325, 5.525, 14.978], [5.378, 6.699, 17.441], [1.36, 4.572, 14.282], [6.833, 6.355, 15.983], [8.627, 4.96, 12.454], [10.335, 3.859, 14.896], [2.265, 7.276, 11.95], [6.375, 8.159, 15.344], [6.427, 0.454, 13.135], [9.338, 2.27, 17.611]]}, "structure_after_r2SCAN": {"cell_angstrom": [10.5, 10.5, 28.0], "elements": "Si Si Si O Si O Si O O O O Si Si Si Si O O Si O Si Si O O Si O Si O O Si O O Si O Si O Si Si O Si Si Si O O O O O O O O Si O O O O Si O O O O O O O O O O O O O O O O O O Hf Hf O O O O O O O O O Hf O O O O O O O O Hf O O O Hf O Hf O O Hf O Hf Hf Hf O O O Hf O O Hf Hf O O Hf O O Hf Hf O O O Hf Hf O O Hf Hf O Hf O O O O Hf Hf O O Hf O O O O Al Mg O O Al Mg O O Al Mg O O Mg O O Al", "tags": "101111000111011101011101101001101000010001110000010101001001000001010111211112112111222122212111221211221122222222112222112121111211212112121221111111111111111111", "positions_angstrom": [[0.367, 7.582, 14.151], [4.583, 10.281, 6.126], [4.585, 6.186, 10.518], [0.783, 0.391, 11.156], [8.185, 0.594, 13.08], [8.251, 3.839, 10.086], [7.96, 3.932, 8.512], [3.571, 0.845, 5.369], [2.392, 4.998, 7.631], [1.308, 2.97, 12.979], [5.741, 6.916, 9.653], [8.419, 6.287, 13.27], [2.43, 1.911, 5.885], [2.363, 10.41, 11.067], [4.399, 3.16, 10.421], [3.032, 0.769, 9.868], [4.439, 0.126, 7.729], [1.587, 3.907, 11.649], [9.932, 1.533, 7.385], [9.218, 4.828, 10.901], [9.851, 10.262, 10.756], [4.323, 6.82, 11.998], [4.771, 2.489, 8.907], [9.973, 10.508, 15.336], [5.029, 4.641, 10.538], [3.667, 1.329, 8.531], [3.132, 6.328, 9.779], [2.744, 3.464, 5.457], [8.448, 7.494, 6.683], [9.715, 7.27, 13.04], [10.519, 10.166, 16.934], [3.612, 7.319, 6.414], [1.656, 8.26, 13.496], [7.721, 10.218, 5.945], [0.664, 5.128, 5.765], [2.115, 6.365, 8.462], [6.062, 6.389, 8.152], [1.958, 5.282, 12.514], [2.249, 4.91, 6.006], [8.604, 1.15, 8.238], [9.87, 1.815, 5.781], [3.152, 0.427, 12.443], [10.063, 8.759, 10.221], [9.0, 6.311, 10.236], [9.361, 3.34, 5.444], [0.924, 1.578, 5.316], [7.606, 2.42, 8.054], [9.434, 7.773, 7.961], [8.337, 8.736, 5.643], [9.897, 7.386, 9.432], [4.711, 6.505, 7.292], [2.766, 3.404, 10.672], [7.852, 10.403, 7.558], [8.353, 10.369, 14.636], [9.651, 4.77, 6.187], [9.295, 4.494, 7.76], [0.765, 6.563, 9.266], [6.132, 10.405, 5.6], [3.072, 6.178, 5.357], [7.0, 6.979, 12.982], [4.128, 8.732, 5.827], [7.008, 7.414, 7.377], [8.808, 6.131, 5.853], [6.715, 4.896, 8.142], [2.352, 7.602, 7.423], [8.914, 1.997, 13.111], [8.712, 0.802, 5.202], [10.117, 8.616, 15.255], [2.51, 1.845, 7.513], [9.074, 0.739, 9.718], [8.847, 10.099, 12.017], [0.225, 4.222, 10.827], [8.996, 1.688, 22.553], [9.825, 5.114, 16.285], [6.678, 10.507, 18.594], [2.854, 5.299, 18.016], [2.671, 8.771, 18.047], [8.966, 3.439, 20.598], [8.508, 5.82, 14.843], [5.171, 3.46, 16.903], [1.311, 8.674, 22.626], [0.454, 6.725, 17.16], [6.386, 5.101, 19.09], [3.681, 7.235, 15.551], [5.12, 5.177, 21.082], [9.0, 8.681, 22.562], [8.963, 10.428, 20.606], [4.592, 9.302, 13.966], [6.24, 3.43, 20.786], [3.75, 1.681, 22.565], [8.969, 6.939, 20.597], [5.585, 1.688, 19.024], [0.996, 6.933, 20.797], [1.637, 3.558, 18.696], [2.815, 2.004, 17.946], [0.429, 3.603, 17.182], [3.752, 8.672, 22.553], [7.71, 6.93, 22.179], [4.739, 1.422, 14.568], [10.376, 5.185, 21.084], [0.555, 5.237, 19.169], [5.543, 8.67, 19.009], [7.704, 3.434, 22.179], [3.717, 6.91, 20.605], [6.878, 7.049, 18.713], [1.81, 0.135, 17.844], [10.376, 8.68, 21.096], [3.71, 10.434, 20.608], [3.711, 3.421, 20.599], [3.75, 5.168, 22.559], [10.377, 1.682, 21.091], [1.309, 1.683, 22.621], [1.307, 5.182, 22.617], [7.708, 10.432, 22.187], [1.703, 6.923, 18.698], [5.019, 2.283, 11.592], [0.988, 3.432, 20.8], [2.461, 10.428, 22.196], [6.561, 8.678, 22.61], [0.989, 10.43, 20.813], [6.667, 3.288, 18.284], [4.115, 5.487, 16.27], [6.555, 5.181, 22.608], [9.687, 1.614, 15.807], [8.997, 5.189, 22.549], [5.176, 7.289, 13.815], [3.729, 2.243, 16.064], [5.597, 10.337, 16.877], [7.98, 1.498, 18.104], [2.46, 6.924, 22.189], [9.662, 8.276, 17.373], [7.962, 8.921, 18.241], [5.119, 1.682, 21.088], [0.803, 6.149, 14.828], [6.557, 1.687, 22.612], [0.304, 1.75, 18.826], [8.369, 6.578, 17.329], [5.128, 8.676, 21.086], [6.128, 10.087, 14.95], [6.235, 10.431, 20.802], [0.244, 8.51, 19.006], [2.46, 3.428, 22.187], [6.242, 6.926, 20.788], [2.877, 3.958, 15.294], [0.548, 0.465, 14.196], [2.629, 0.381, 16.054], [4.787, 1.101, 12.788], [4.464, 8.477, 17.142], [8.401, 3.809, 17.231], [2.493, 8.867, 10.848], [10.39, 2.255, 14.031], [2.478, 9.986, 14.102], [5.5, 5.545, 14.826], [5.538, 6.683, 17.304], [1.477, 4.572, 14.146], [6.988, 6.394, 15.851], [8.696, 4.948, 12.409], [10.449, 3.877, 14.76], [2.316, 7.265, 11.819], [6.487, 8.202, 15.272], [6.548, 0.489, 13.024], [9.522, 2.302, 17.458]]}, "run_times": ["melt and quench of 2 cells with the learned potential PET-MAD, 64 runs (162 atoms): 2,383 to 5,736 s each on 4 vCPUs (AMD EPYC, Intel Xeon).", "r²SCAN relaxation, 128 runs (162 atoms): 90 to 1,083 s each on 16 vCPUs (AMD EPYC, Intel Xeon).", "HSE06 single point, 4 runs (162 atoms): 473 to 665 s each on 16 vCPUs (AMD EPYC, Intel Xeon)."]}